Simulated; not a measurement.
{"formula": "MgInF5", "space_group": "C2/c", "property": "Seebeck coefficient against doping and temperature", "of": {"carriers": "electrons"}, "method": {"name": "Boltzmann equation at a constant relaxation time, on r²SCAN's bands with spin–orbit coupling", "program": "The DFT code and BoltzTraP2 26.3.1", "known_error": "In our only tests with gaps over 1 eV in r²SCAN, on three oxides and TiCoSb, whose gaps reach 2.2 eV, it fell short of all 14 measured coefficients, typically by a third."}, "notes": ["BoltzTraP2 interpolated the bands from 125 k-points that symmetry leaves distinct, and misses further points near the edges by about 1 meV.", "Each mass is that of one parabolic band with as many electrons and the same conductivity or Seebeck coefficient.", "The values without an axis are for grains of all orientations side by side. In so low a symmetry the axes are the conductivity's principal ones, which are found anew at each doping and temperature.", "While one sign of carrier conducts, the coefficient depends on how the relaxation time changes with energy, and not on its length. The second set of values has scattering in proportion to the density of states, which in doped crystals missed measurements by more, nearly always falling short, and sometimes had the wrong sign.", "The highest power factor is sought among the dopings of 10¹⁷ to 10²¹ per cm³ that give the coefficient the carriers' own sign, and leave the Fermi level within 0.5 eV of the gap.", "Doping only moves the Fermi level in the static crystal's bands, which is crude at 10²¹ per cm³. Phonon drag and polarons are left out, and whether the crystal can be so doped or so heated isn't calculated.", "The remaining notes are on the crystal's structure and ground state.", "The gap of a halide in r²SCAN is typically 25 to 35% too narrow, by our tests."], "caution": "Some of these results are doubtful; see the notes after them.", "structure": {"cell": {"a": 8.659, "b": 6.379, "c": 7.274, "beta": 114.39}, "sites": [["Mg", "4a", 0, 0, 0], ["In", "4e", 0, 0.4472, 0.25], ["F", "4e", 0, 0.1085, 0.25], ["F", "8f", 0.0168, 0.3102, 0.9618], ["F", "8f", 0.2452, 0.0404, 0.6316]], "relaxed_in": "r²SCAN", "starting_structure": "a calculated one from the Alexandria database"}, "values": {"net_doping_per_cm3": [1e+18, 1e+19, 1e+20, 1e+21], "seebeck_coefficient_microvolt_per_K": {"300 K": [-423, -231, -78, null], "600 K": [-513, -317, -139, null], "900 K": [-567, -370, -183, null]}, "seebeck_coefficient_with_scattering_by_density_of_states_microvolt_per_K": {"300 K": [-373, -186, -52, null], "600 K": [-464, -270, -100, null], "900 K": [-516, -320, -138, null]}, "seebeck_coefficient_by_axis_microvolt_per_K": {"best conducting": {"300 K": [-423, -231, -79, null], "600 K": [-514, -318, -140, null], "900 K": [-569, -372, -185, null]}, "second": {"300 K": [-423, -231, -78, null], "600 K": [-513, -317, -138, null], "900 K": [-566, -369, -182, null]}, "third": {"300 K": [-423, -230, -78, null], "600 K": [-512, -316, -138, null], "900 K": [-565, -368, -181, null]}}, "conductivity_over_relaxation_time_1e18_per_ohm_m_s": {"300 K": [0.048, 0.48, 4.6, null], "600 K": [0.047, 0.47, 4.5, null], "900 K": [0.045, 0.45, 4.4, null]}, "conductivity_over_relaxation_time_by_axis_1e18_per_ohm_m_s": {"best conducting": {"300 K": [0.052, 0.52, 5.1, null], "600 K": [0.051, 0.51, 5.0, null], "900 K": [0.05, 0.5, 4.9, null]}, "second": {"300 K": [0.047, 0.46, 4.5, null], "600 K": [0.045, 0.45, 4.4, null], "900 K": [0.044, 0.44, 4.3, null]}, "third": {"300 K": [0.045, 0.45, 4.3, null], "600 K": [0.044, 0.43, 4.2, null], "900 K": [0.042, 0.42, 4.1, null]}}, "fermi_level_above_the_conduction_band_bottom_eV": {"300 K": [-0.06, 0.0, 0.13, null], "600 K": [-0.18, -0.06, 0.11, null], "900 K": [-0.32, -0.13, 0.08, null]}, "conductivity_mass_in_electron_masses": {"300 K": [0.59, 0.59, 0.61, null], "600 K": [0.6, 0.61, 0.62, null], "900 K": [0.62, 0.62, 0.64, null]}, "seebeck_mass_in_electron_masses": {"300 K": [0.58, 0.58, 0.59, null], "600 K": [0.58, 0.58, 0.59, null], "900 K": [0.59, 0.59, 0.59, null]}, "highest_power_factor_over_relaxation_time_1e10_W_per_m_K2_s": {"300 K": 3.2, "600 K": 8.7, "900 K": 16}, "doping_at_that_power_factor_per_cm3": {"300 K": 4e+19, "600 K": 1e+20, "900 K": 2e+20}, "seebeck_coefficient_at_that_power_factor_microvolt_per_K": {"300 K": -130, "600 K": -134, "900 K": -135}, "gap_of_these_bands_eV": 5.6}, "ground_state": {"method": "r²SCAN", "program": "dft", "energy_above_hull_meV_per_atom": 21, "magnetic_order": "none"}, "notes_on_the_results": {"notes": ["The bands have a gap of 5.60 eV, against a gap of 5.60 eV without spin–orbit coupling.", "Within 0.3 eV of their bottom, the conduction bands have minima at Γ (one valley).", "A null Seebeck coefficient at one doping is where the Fermi level would lie over 0.5 eV beyond the gap, which wasn't calculated."]}, "run_times": {"this_property": ["r²SCAN+SOC single point with band energies, 3 runs (14 atoms, 60 k-points): from 10 s (bands at 5 k-points) to 26 s (bands at 72 k-points) on 16 vCPUs (Intel Xeon), summing to 57 s.", "BoltzTraP2, band interpolation and Boltzmann transport (14 atoms, 17 bands, 125 irreducible k-points): 8 s on 4 vCPUs (Intel Xeon).", "BoltzTraP2, band interpolation and search for valleys (14 atoms, 17 bands, 125 irreducible k-points): 3 s on 4 vCPUs (Intel Xeon).", "Together these used 16 vCPU-minutes."]}}